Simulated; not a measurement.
{"formula": "NaAgCaCl4", "space_group": "Imma", "property": "band gap", "method": {"name": "HSE06, without phonons or spin–orbit coupling, but for the values that name the coupling", "program": "dft"}, "values": {"band_gap_eV": 4.93, "gap_type": "direct", "valence_top_at": "Γ", "conduction_bottom_at": "Γ", "least_direct_gap_eV": 4.93, "band_gap_with_spin_orbit_eV": 4.86}, "structure": {"cell": {"a": 7.786, "b": 8.2, "c": 11.23}, "sites": [["Na", "4c", 0.25, 0.25, 0.25], ["Ag", "4e", 0, 0.25, 0.6462], ["Ca", "4a", 0, 0, 0], ["Cl", "8h", 0, 0.0173, 0.2399], ["Cl", "8i", 0.2355, 0.25, 0.0013]], "relaxed_in": "r²SCAN+rVV10", "starting_structure": "a calculated one from the Alexandria database"}, "ground_state": {"method": "r²SCAN+rVV10", "program": "dft", "energy_above_hull_meV_per_atom": 32, "band_gap_eV": 3.86, "magnetic_order": "none"}, "notes_on_the_results": {"notes": ["The gap with spin–orbit coupling is HSE06's, less the 0.07 eV that the coupling takes from the gap in r²SCAN on this structure."], "on_the_method": {"known_error": "In our tests on ten ionic halides to which it gave 4 to 6 eV, HSE06 was 1.1 to 2.6 eV narrower than the measured band gap."}}, "run_times": {"this_property": ["HSE06 single point with band energies (14 atoms, 16 k-points, bands at 4 k-points): 19 s on 16 vCPUs (AMD EPYC).", "r²SCAN single point, 2 runs (14 atoms): 7 s (3×3×3 k-mesh) and 18 s (5×5×5 k-mesh) on 4 vCPUs (AMD EPYC).", "r²SCAN single point with band energies (14 atoms, 3×3×3 k-mesh, bands at 53 k-points): 10 s on 16 vCPUs (Intel Xeon).", "r²SCAN single point with band energies (14 atoms, 3×3×3 k-mesh, bands at 10 k-points): 10 s on 4 vCPUs (AMD EPYC).", "r²SCAN+SOC single point with band energies (14 atoms, 3×3×3 k-mesh, with a search for the band edges over many further k-points): 8 s on 16 vCPUs (AMD EPYC).", "Together these used 12 vCPU-minutes.", "Of these, the runs added for a study of the band edges with spin–orbit coupling (methods run: r²SCAN, r²SCAN+SOC) used 7.1 vCPU-minutes.", "A calculation may also rest on runs that weren't added for it."]}}